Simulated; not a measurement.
{"formula": "C14H18Br2N2", "space_group": "P1", "property": "refractive index and optical absorption", "method": {"name": "r²SCAN+rVV10 by independent particles, moved to HSE06's gap, without excitons, local fields, phonons or spin–orbit coupling", "program": "dft", "known_error": "In our tests on three crystals of molecules or rare-gas atoms the refractive index was 6 to 9% too high, partly because their relaxed cells are denser than the measured ones."}, "notes": ["Local fields, which are strong in a molecule or a molecular ion, would lower the index most along its bonds, and can halve the birefringence.", "The onsets rest on HSE06's gap, which is too narrow in such crystals, and leave out excitons, which lower a real edge and so take back much of that error, or reverse it. In our two tests, that gap lay 0.3 and 0.4 eV above the measured edge of absorption.", "Coordinates of k are in the reciprocal axes of the conventional cell.", "The remaining notes are on the crystal's structure and ground state.", "In a crystal of molecules, the gap in r²SCAN+rVV10 was typically 35 to 45% narrower than by G₀W₀ in our tests."], "caution": "Some of these results are doubtful; see the notes after them.", "values": {"refractive_index_at_long_wavelengths": 1.78, "electronic_permittivity": 3.18, "refractive_index_at_589_nm": 1.85, "refractive_index_at_589_nm_by_polarisation": {"at 34° from b": 1.63, "at 31° from c": 1.89, "at 36° from a": 2.0}, "birefringence_at_long_wavelengths": 0.319, "birefringence_at_589_nm": 0.374, "abbe_number": 15, "onset_of_direct_absorption_at_1_per_μm_eV": 3.29, "onset_above_band_gap_eV": 0.05, "onset_of_direct_absorption_at_10_per_μm_eV": 3.54, "direct_absorption_at_589_nm_per_μm": 0, "efficiency_of_an_ideal_solar_cell_0.5_μm_thick_by_direct_absorption_percent": 2.2}, "structure": {"cell": {"a": 6, "b": 7.184, "c": 9.678, "alpha": 94.96, "beta": 103.68, "gamma": 113.85}, "sites": [["C", "1a", 0, 0, 0], ["C", "1a", 0.0214, 0.5025, 0.8446], ["C", "1a", 0.1205, 0.4394, 0.7238], ["C", "1a", 0.174, 0.9437, 0.238], ["C", "1a", 0.2142, 0.0382, 0.117], ["C", "1a", 0.3851, 0.9876, 0.357], ["C", "1a", 0.4681, 0.1685, 0.1224], ["C", "1a", 0.6651, 0.2063, 0.242], ["C", "1a", 0.7205, 0.7782, 0.1236], ["C", "1a", 0.7587, 0.8744, 0.0045], ["C", "1a", 0.7958, 0.5381, 0.765], ["C", "1a", 0.8341, 0.1697, 0.4899], ["C", "1a", 0.9058, 0.3801, 0.5808], ["C", "1a", 0.925, 0.8117, 0.2392], ["H", "1a", 0.0287, 0.0687, 0.9065], ["H", "1a", 0.1669, 0.3094, 0.7416], ["H", "1a", 0.1657, 0.6431, 0.9223], ["H", "1a", 0.2892, 0.5693, 0.7159], ["H", "1a", 0.3651, 0.9232, 0.453], ["H", "1a", 0.5064, 0.2377, 0.0304], ["H", "1a", 0.5295, 0.6795, 0.1264], ["H", "1a", 0.5686, 0.24, 0.6446], ["H", "1a", 0.571, 0.4256, 0.5454], ["H", "1a", 0.5958, 0.8516, 0.9149], ["H", "1a", 0.6495, 0.508, 0.8197], ["H", "1a", 0.7784, 0.0453, 0.5502], ["H", "1a", 0.8642, 0.3055, 0.2544], ["H", "1a", 0.8562, 0.6926, 0.7397], ["H", "1a", 0.8968, 0.7409, 0.3321], ["H", "1a", 0.9597, 0.5002, 0.5168], ["H", "1a", 0.9579, 0.3778, 0.904], ["H", "1a", 0.9985, 0.1772, 0.4567], ["N", "1a", 0.6192, 0.116, 0.358], ["N", "1a", 0.6849, 0.3843, 0.6253], ["Br", "1a", 0.3181, 0.9849, 0.7158], ["Br", "1a", 0.374, 0.5308, 0.3794]], "relaxed_in": "r²SCAN+rVV10", "starting_structure": "a measured one from the Crystallography Open Database"}, "ground_state": {"method": "r²SCAN+rVV10", "program": "dft", "energy_above_hull_meV_per_atom": 154, "magnetic_order": "none"}, "notes_on_the_results": {"notes": ["Every transition is moved up by 0.76 eV, which makes the least direct gap 3.29 eV, as in HSE06. The band gap in HSE06 is 3.23 eV, and without phonons nothing is absorbed between the two.", "The transition across r²SCAN+rVV10's least direct gap, at the zone-boundary point k = (0.5, −0.5, 0), is weak: its Kane energy 2|p|²/m is 0.15 eV, as a mean over polarisations. The first transition at that point whose mean Kane energy is 1 eV or more lies 1.68 eV higher.", "Some polarisation reaches 1 per μm at 3.29 eV, and at 3.45 eV all of them do, a spread of 0.16 eV. The first polarisation lies at 48° from b and the last at 40° from a, 78° apart.", "Up to 10 eV, the mean ε₂, smoothed by 0.1 eV, has 6 peaks, of which the lowest in energy and the most prominent are 1.2 at 3.6 eV, 7.4 at 5.1 eV, 2.2 at 5.9 eV and 2.8 at 8.0 eV.", "Spin–orbit coupling, which is left out, narrows the least direct gap by 0.09 eV, and may move the onsets by as much.", "The remaining notes are on the crystal's structure and ground state.", "Its volume ends 5% smaller than in the measured structure from which it began. The calculation leaves out thermal and zero-point expansion."]}, "run_times": {"this_property": ["HSE06 single point with band energies (36 atoms, 30 k-points, bands at 7 k-points): 39 s on 16 vCPUs (AMD EPYC).", "r²SCAN+rVV10 single point with independent-particle optics (36 atoms, 60 k-points, 137 bands, k·p interpolation between the k-points): 41 s on 16 vCPUs (AMD EPYC).", "r²SCAN+rVV10 single point with independent-particle optics (36 atoms, 60 k-points, 1 k-point for the optics, 51 empty bands): 28 s on 16 vCPUs (AMD EPYC).", "Together these used 29 vCPU-minutes."]}}